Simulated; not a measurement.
{"formula": "RbAuI3", "space_group": "C2/m", "property": "an insulator's optical gap, which is its quasiparticle gap less the exciton's binding", "method": {"name": "G₀W₀ with the Wannier–Mott model, starting from the crystal as relaxed in r²SCAN+rVV10", "program": "dft", "as_run": ["Optical gap by G₀W₀, with the Wannier–Mott model in place of the Bethe–Salpeter equation, in the DFT code, from r²SCAN's states on its structure from r²SCAN+rVV10. Spin–orbit coupling, phonons and the ions' screening are left out."], "by_quantity": ["optical gap: G₀W₀ and the Wannier–Mott model, for the lowest exciton, which may be dark or indirect; with the binding by the Wannier–Mott model"], "in_general": "The lowest singlet exciton's binding energy is taken off G₀W₀'s gap from r²SCAN, which copper can make 1 eV too low. Spin–orbit coupling, phonons and the ions' screening are left out. The result missed 45 measured optical gaps above 3 eV by 0.4 eV on average, against HSE06's 0.8. It was 0.3 eV too high in d⁰ and f⁰ oxides under 5 eV, probably partly because our basis is incomplete, and averaged 0.3 too low above 5 eV. The DFT code calculates the quasiparticle levels and solves the equation. Our own scripts extrapolate both in k-points and basis, subtract the binding from the gap, and solve the Wannier–Mott model for an exciton that is too wide.", "caveats": ["No parameter was fitted to measurement, but r²SCAN is G₀W₀'s usual start here because it came nearest to measured gaps in tests, which may have included this crystal."]}, "notes": ["Optical gap by G₀W₀, with the Wannier–Mott model in place of the Bethe–Salpeter equation, in the DFT code, from r²SCAN's states on its structure from r²SCAN+rVV10. Spin–orbit coupling, phonons and the ions' screening are left out."], "caution": "Some of these results are doubtful; see the notes after them.", "values": {"optical_gap_by_G₀W₀_and_the_Wannier–Mott_model_in_eV": "0.99 (with the binding by the Wannier–Mott model)", "energy_of_the_lowest_direct_exciton_by_G₀W₀_and_the_Wannier–Mott_model_in_eV": 1.04, "excess_of_the_least_direct_gap_over_the_band_gap_by_G₀W₀_before_the_exciton_in_eV": 0.05, "binding_energy_of_the_exciton_that_the_optical_gap_counts_in_eV": "0.04 (by the Wannier–Mott model)", "band_gap_by_G₀W₀_before_the_exciton_in_eV": 1.03, "is_found_to_have_a_dark_or_weak_lowest_exciton_with_no_bright_line_within_0.4_eV_(counted_as_no_if_its_brightness_isn't_calculated)": false}, "structure": {"cell": {"a": 13.411, "b": 7.923, "c": 8.559, "beta": 119.11}, "sites": [["Rb", "4i", 0.2265, 0, 0.7223], ["Au", "2a", 0, 0, 0], ["Au", "2d", 0, 0.5, 0.5], ["I", "4i", 0.2221, 0, 0.1485], ["I", "8j", 0.0355, 0.2625, 0.3094]], "relaxed_in": "r²SCAN+rVV10", "starting_structure": "a measured one from the Crystallography Open Database"}, "notes_on_the_results": {"notes": ["Band gap by G₀W₀: 1.03 eV, indirect, from a point near k = (0.57, 0, −0.46) to the zone-boundary point k = (0.5, 0.5, 0). The least direct gap is 1.08 eV, at a point near k = (0.01, 0.48, 0). Other k-points, in another valley or along a flat band, lie so near an edge in energy that whether the gap is direct is too close to tell. Taken at face value, the valence band is 0.05 eV lower at a point near k = (0, 0.46, 0) than at a point near k = (0.57, 0, −0.46), and the conduction band is about as high at a point near k = (0, 0.5, 0) as at the zone-boundary point k = (0.5, 0.5, 0). In r²SCAN+rVV10 the conduction-band bottom is at a point near k = (0, 0.5, 0), where G₀W₀'s band is too near its own bottom to tell which is lower. Here k is in the reciprocal axes of the conventional cell.", "The bands' curvature at r²SCAN's least direct gap suggests, by its mean over directions, an exciton with a radius of 28 Å, too wide for the equation's k-meshes, so the equation wasn't tried. The Wannier–Mott model stands in, with r²SCAN's masses and an electronic permittivity of 8.76 by perturbation theory. It gives a binding energy of 0.04 eV. The model is solved variationally, with a hydrogen-like orbit that has its own radius along each axis, since a mean over directions would bind this exciton too weakly. The exciton's brightness isn't calculated.", "Optical gap: 0.99 eV, with a numerical error of about 0.15 eV. The binding energy is taken off the band gap, which lies a little under the least direct one."], "on_the_method": {"caveats": ["The bands' curvature at r²SCAN's least direct gap suggests, by its mean over directions, an exciton with a radius of 28 Å, too wide for the equation's k-meshes, so the equation wasn't tried. The Wannier–Mott model stands in, with r²SCAN's masses and an electronic permittivity of 8.76 by perturbation theory. It gives a binding energy of 0.04 eV."], "uncertainty_of_the_calculation": {"optical gap": "0.15 eV"}}}, "run_times": {"this_calculation": ["G₀W₀@r²SCAN quasiparticle energies with their ground state, 4 runs (10 atoms): from 15 s (1 k-point, 981 bands, 100 eV screening cutoff) to 64 s (2×2×2 k-mesh, 981 bands, 100 eV screening cutoff) on 4 vCPUs (Intel Xeon), summing to 2.7 min.", "G₀W₀@r²SCAN quasiparticle energies with their ground state, 2 runs (10 atoms): 40 s (16 k-points, 981 bands, 100 eV screening cutoff) and 66 s (1 k-point, 3,861 bands, 260 eV screening cutoff) on 16 vCPUs (AMD EPYC).", "G₀W₀@r²SCAN quasiparticle energies with their ground state (10 atoms, 32 k-points, 981 bands, 100 eV screening cutoff): 41 s on 60 vCPUs (AMD EPYC).", "r²SCAN+rVV10 single point with band energies, 2 runs (10 atoms, 60 k-points, bands at 4 k-points): 18 s each on 4 vCPUs (Intel Xeon).", "r²SCAN single point, 2 runs (10 atoms): 11 s (24 k-points) and 30 s (100 k-points) on 4 vCPUs (AMD EPYC).", "r²SCAN single point with band energies, 3 runs (10 atoms): from 12 s (60 k-points, bands at 59 k-points) to 18 s (60 k-points, bands at 118 k-points) on 16 vCPUs (AMD EPYC), summing to 43 s.", "r²SCAN single point with band energies, 6 runs (10 atoms): from 11 s (48 k-points, bands at 9 k-points) to 32 s (100 k-points, bands at 1 k-point) on 4 vCPUs, summing to 2.2 min.", "r²SCAN DFPT permittivity and Born charges with their ground state (10 atoms, 192 k-points, 1,536-point k-mesh for the field's response in a reduced basis): 22 min on 16 vCPUs (AMD EPYC).", "r²SCAN+SOC single point with band energies, 2 runs (10 atoms, 48 k-points): 41 s (bands at 9 k-points) and 49 s (with a search for the band edges over many further k-points) on 16 vCPUs (Intel Xeon).", "Together these used 8.1 vCPU-hours."]}}